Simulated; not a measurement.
{"formula": "Cs3Cr2Br7", "space_group": "I4/mmm", "property": "magnetic ground state among collinear orders", "method": {"name": "r²SCAN+U+rVV10 (U = 1 eV on Cr)", "program": "dft", "known_error": "On oxides and halides with a U in our tests, it told rightly whether a magnet has a net moment or is an antiferromagnet in 158 of 184, missed measured ordered moments by 0.3 μB on average, and gave an order to 10 of 11 that really have none. Its competing phases and elements may have used any of our builds. Put on one zero, their energies agreed within 0.13 meV per atom in nine of ten, but about one magnetic run in fifty ended in another state."}, "notes": ["The moments are spins alone, and a site's is that within a sphere whose radius is about 0.4 of its atom's shortest bond.", "A label such as Br1 counts that element's sites, in the structure's order.", "The polarisation is averaged over about 0.1 eV."], "caution": "Some of these results are doubtful; see the notes after them.", "values": {"magnetic_order": "ferromagnetic", "kind_of_order_is_decided_in_this_method": false, "net_moment_μB_per_formula_unit": 8.0, "magnetisation_T": 0.24, "site_moments_μB": {"Cr": 3.68, "Br1": -0.04}, "spin_polarisation_at_fermi_level_percent": 100, "whole_band_gap_of_the_insulating_spin_eV": 4.86, "list_of_orders": [{"order": "parallel spins", "energy_meV_per_magnetic_atom": 0}, {"order": "spins opposed in none of the Cr–Cr pairs at 5.30 Å, none at 5.33 Å and all at 9.42 Å", "energy_meV_per_magnetic_atom": 0.1}, {"order": "spins opposed in all of the Cr–Cr pairs at 5.30 Å, none at 5.33 Å and none at 9.42 Å", "energy_meV_per_magnetic_atom": 24}, {"order": "spins opposed in all of the Cr–Cr pairs at 5.30 Å, none at 5.33 Å and all at 9.42 Å", "energy_meV_per_magnetic_atom": 24}, {"order": "spins opposed in all of the Cr–Cr pairs at 5.30 Å, all at 5.33 Å and half at 9.42 Å", "energy_meV_per_magnetic_atom": 167}]}, "structure": {"cell": {"a": 5.327, "c": 27.876}, "sites": [["Cs", "2a", 0, 0, 0], ["Cs", "4e", 0, 0, 0.1821], ["Cr", "4e", 0, 0, 0.4049], ["Br", "2b", 0, 0, 0.5], ["Br", "4e", 0, 0, 0.3111], ["Br", "8g", 0, 0.5, 0.0934]], "relaxed_in": "r²SCAN+U+rVV10 (U = 1 eV on Cr)", "starting_structure": "a calculated one from the Alexandria database"}, "ground_state": {"method": "r²SCAN+U+rVV10", "program": "dft", "energy_above_hull_meV_per_atom": 19}, "notes_on_the_results": {"notes": ["By their coarse meshes of k-points, the list's energies can be several meV off.", "The magnetic order is undecided, since the lowest states are too close to rank with confidence. One of them has opposed spins and no net moment, and the values are for another. The pairs that Br bridges at over 140° are Cr–Br–Cr at 5.30 Å (180°) and 5.33 Å (178°).", "This is the lowest state found from nine collinear starts. The list's distances and energies, per Cr, are from rougher runs with fewer k-points, on the structure relaxed from parallel spins. With the full k-points, and relaxed only where that promised a gain, the best other state lies 0.2 meV per Cr higher. The list leaves out further states, from +50 up.", "The Cr ions lie on a symmetry axis and, by a rough count from the net moment, may have their d level partly filled, and no run started from a Jahn–Teller distortion that alternates from ion to ion. So r²SCAN+U+rVV10 could have missed a gap that needs such a distortion, or an order of the orbitals or charges.", "The electrons with a U may settle in several states, and this is the lowest that a search found in this cell.", "It is a half-metal, with its gap in the minority spin.", "The crystal comes out as a metal with its U, which suits insulators: a U favours moments, and an order of charges or orbitals that would open a gap can be missed."]}}